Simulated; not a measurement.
{"material": "amorphous SiO₂/largely crystalline HfO₂ with an oxide layer of 75% Ho and 25% Ti", "family": "dipole layers between amorphous silica and largely crystalline hafnia", "design": {"dopant": "Ti", "codopant": "Ho", "share": 75}, "added_cations_1e14_per_cm2": {"Ho": 5.44, "Ti": 1.81}, "method": "Learned potentials made this structure. NEP89 quenched the two films, and PET-MAD relaxed them, and then, with every mass set to 25 u, melted the middle of the stack at 5000 K, held it at 3200 K for 4.5 ps, cooled it to 1400 K in 9 ps and then to 100 K, and relaxed it. r²SCAN in our DFT code at 500 eV (PAW, Γ point, dipole correction) then relaxed it for up to 12 steps, towards 0.12 eV/Å. Atoms tagged 0 stayed where the potentials put them, and those tagged 2 moved as one body. The undoped stacks' and crystalline oxides' values were calculated beforehand in our DFT code, with the same PAW files. A threshold shift is the vacuum step of a blank, which is the same stack with a layer of HfO₂, less this stack's. The learned potential is poor for open 4f shells, so it melted Y in place of Ho, and only the DFT relaxation tells the two apart. There Ho is trivalent, with its 4f electrons held in the core, so their levels are left out of the gap.", "check_against_measurements": "This method missed its check: for six elements, differences between mean shifts were 0.32 V off, where 0.25 was allowed and predicting no change gives 0.44. That supports a large change's direction, and not its size. The other quantities are unchecked. No measured shift was compared for Ho. Measured with Ti alone, in other stacks: about +0.25 V for 1 nm of its oxide (Maeng et al., Applied Physics Letters 96, 082905, 2010).", "limits": "There is no silicon channel, gate metal or fixed charge, and the layer was put at the interface by hand. The potentials have no explicit long-range electrostatics. PET-MAD's energies favour large dipoles more than r²SCAN's do, so it probably exaggerates differences between layers. The slab's free faces can set its gap. The melt's height is fixed by an assumed volume for each oxide, which the added thickness mostly repeats.", "note": "This is one small glass. Its step scatters from glass to glass by 0.6 to 1.2 V, depending on the layer, so only the mean of many is a prediction. A state's shares are as our DFT code divides it among the atoms, and another division would give other shares.", "caution": "Some of these results are doubtful; see the notes after them.", "zero_of_the_shifts": "The blank only adds HfO₂ to HfO₂, which should shift nothing, yet its vacuum step lies 0.26 ± 0.05 V from that of the stack with no layer, for an unknown cause. So the zero of these shifts is unsure by about that much, and those from the blank were mostly more negative than the measured ones. This layer's mean shift is negative from the blank and positive from the stack with no layer, so the calculation doesn't show which way it moves a threshold.", "threshold_shift_of_all_cells_V": {"mean": -0.199, "standard_error": 0.074, "cells": 127, "mean_from_the_stack_with_no_layer": 0.061}, "r2SCAN": {"vacuum_step_hafnia_less_silica_eV": -1.196, "slab_gap_eV": 3.457, "highest_filled_state_shares": {"O": 0.95, "Si": 0.01, "Hf": 0.02, "Ho": 0.03, "Ti": 0.0}, "lowest_empty_state_shares": {"O": 0.2, "Si": 0.01, "Hf": 0.02, "Ho": 0.01, "Ti": 0.76}, "threshold_shift_V": 0.025, "largest_force_left_eV_per_angstrom": 0.563, "dopants": {"Ho": {"effective_coordination_number": 5.35, "oxygen_bond_angstrom": 2.255, "share_of_its_oxygens_on_Si": 0.3, "share_of_its_oxygens_on_Hf": 0.61}, "Ti": {"effective_coordination_number": 4.66, "oxygen_bond_angstrom": 1.896, "share_of_its_oxygens_on_Si": 0.33, "share_of_its_oxygens_on_Hf": 0.44}}, "Si_O_Si_bridges": 43, "oxygens_on_one_Si": 10, "O_O_bonds": 0}, "structure_from_the_learned_potentials": {"cell_angstrom": [10.5, 10.5, 29.0], "elements": "O O O O O Si Si O O O O O O O Si O O Si O O O Si Si Si Si O O Si O O O Si O Si O O O O O O O Si O O O Si O Si O O Si Si O O Si O Si O O Si Si O O O Si O Si O O Si O Si Hf Hf Hf Hf Hf O O O O Hf O O Hf O Hf Hf Hf O O O O Hf O Hf O O O O O O O O O O O O O O O Hf Hf O Hf O Hf O O O Hf O Hf O O O O Hf O Hf O Hf Hf Hf O O O O O O O O O Hf Ho Ti O O Ho O O Ho O Ho Ho O Ti O O O O O O O Ho", "tags": "111011110011111000011110100010110000011011011000010000010010110001100001212121212122212122111222111222212211211212212212111122111111212212212211111111111111111111111", "positions_angstrom": [[0.841, 3.788, 12.75], [2.478, 7.597, 10.349], [2.334, 4.95, 9.992], [6.349, 4.383, 5.698], [6.922, 8.998, 9.186], [2.967, 6.161, 10.946], [0.936, 2.168, 12.686], [6.938, 7.664, 11.332], [3.03, 7.819, 6.051], [0.044, 4.913, 8.429], [10.306, 0.166, 10.015], [9.399, 5.967, 13.595], [8.169, 10.029, 11.465], [7.142, 5.056, 11.121], [6.061, 1.301, 15.58], [4.617, 9.996, 6.219], [5.6, 1.878, 5.705], [1.66, 4.864, 8.485], [2.139, 3.711, 7.453], [1.064, 6.26, 14.967], [0.043, 9.501, 12.557], [7.619, 3.522, 10.831], [2.484, 8.878, 9.37], [7.954, 4.515, 5.963], [6.201, 6.27, 10.688], [3.749, 8.804, 8.4], [10.024, 2.492, 7.384], [2.183, 3.877, 5.832], [6.418, 2.791, 10.014], [4.959, 3.397, 7.778], [7.328, 2.028, 14.786], [7.84, 3.344, 13.966], [3.728, 3.622, 5.402], [8.817, 10.15, 6.099], [9.662, 0.844, 5.367], [1.021, 2.878, 5.237], [1.15, 9.013, 8.398], [2.594, 10.241, 10.202], [6.364, 6.401, 9.1], [2.187, 6.271, 7.89], [1.463, 1.452, 17.679], [3.433, 0.927, 10.925], [5.723, 0.973, 8.177], [9.334, 8.38, 9.778], [10.06, 1.559, 12.053], [6.803, 7.678, 8.25], [1.872, 5.429, 5.424], [10.202, 9.527, 8.881], [5.679, 7.827, 7.081], [4.633, 6.12, 11.022], [5.149, 3.364, 6.15], [10.038, 2.383, 5.757], [9.385, 9.998, 7.6], [8.171, 4.303, 7.578], [5.798, 0.552, 6.595], [3.95, 2.002, 9.829], [9.48, 3.697, 8.326], [8.848, 3.365, 5.217], [1.989, 8.776, 14.769], [4.233, 8.568, 6.886], [7.901, 8.761, 10.469], [8.94, 3.371, 9.848], [7.244, 10.468, 6.216], [8.555, 5.945, 5.446], [9.135, 7.288, 6.166], [5.972, 7.36, 15.019], [5.28, 2.319, 8.968], [8.223, 7.359, 7.524], [0.26, 7.228, 6.343], [1.817, 6.752, 6.379], [8.934, 8.699, 5.364], [9.82, 0.031, 11.58], [0.94, 1.337, 23.347], [8.145, 6.463, 18.15], [3.534, 3.087, 22.262], [0.214, 8.082, 19.47], [8.783, 6.587, 22.239], [6.164, 3.293, 19.401], [2.418, 4.836, 21.967], [8.951, 3.09, 20.14], [7.663, 4.838, 21.954], [2.925, 7.12, 14.169], [4.905, 3.091, 23.736], [7.347, 10.081, 23.772], [6.199, 1.335, 23.358], [9.732, 5.12, 17.918], [3.535, 6.589, 22.259], [10.387, 4.638, 19.742], [8.781, 10.087, 22.238], [2.092, 3.084, 23.783], [6.108, 5.672, 17.972], [3.695, 2.927, 20.232], [8.81, 10.24, 20.09], [6.2, 4.837, 23.356], [10.15, 3.086, 23.714], [0.944, 4.834, 23.349], [1.118, 6.222, 19.656], [9.1, 8.32, 18.248], [4.268, 6.676, 19.96], [4.945, 1.343, 21.777], [4.945, 8.337, 21.775], [7.348, 6.587, 23.77], [2.09, 6.587, 23.776], [3.402, 4.371, 17.956], [7.664, 8.336, 21.951], [10.192, 1.34, 21.757], [0.973, 10.203, 19.509], [1.176, 7.85, 17.744], [10.192, 8.341, 21.759], [8.387, 6.662, 16.164], [9.034, 1.119, 17.833], [6.201, 8.334, 23.354], [5.21, 7.128, 16.805], [7.348, 3.088, 23.772], [0.944, 8.338, 23.347], [0.975, 2.842, 19.77], [3.533, 10.09, 22.259], [4.904, 10.09, 23.73], [3.01, 0.755, 15.774], [2.089, 10.088, 23.78], [5.35, 1.596, 19.729], [6.572, 8.115, 18.24], [3.155, 2.542, 16.665], [6.251, 10.288, 19.542], [10.151, 6.588, 23.713], [4.904, 6.588, 23.735], [6.657, 0.412, 16.821], [4.902, 8.616, 19.543], [10.431, 10.088, 15.914], [7.782, 9.972, 18.224], [1.495, 3.653, 16.005], [4.755, 4.732, 19.371], [8.781, 3.088, 22.239], [2.339, 1.321, 19.534], [2.416, 1.339, 21.964], [10.192, 4.835, 21.761], [3.955, 1.436, 18.285], [2.419, 8.341, 21.966], [4.942, 4.842, 21.776], [3.665, 10.189, 20.166], [10.148, 10.093, 23.713], [7.663, 1.336, 21.961], [5.407, 0.235, 14.526], [9.884, 1.379, 19.577], [1.682, 5.702, 17.132], [0.147, 4.826, 14.106], [9.38, 3.46, 14.629], [3.546, 6.389, 15.956], [10.405, 1.781, 15.96], [4.51, 0.319, 11.936], [4.047, 8.54, 17.729], [1.897, 9.724, 16.914], [4.1, 8.456, 13.316], [6.117, 9.168, 13.263], [10.221, 8.506, 14.458], [2.305, 1.651, 11.903], [7.7, 6.528, 14.538], [8.062, 8.252, 13.879], [1.133, 1.468, 14.112], [2.501, 6.096, 12.486], [8.98, 6.448, 20.063], [5.03, 2.504, 15.954], [7.829, 2.982, 12.351], [7.081, 4.744, 14.24], [3.11, 0.048, 13.78]]}, "structure_after_r2SCAN": {"cell_angstrom": [10.5, 10.5, 29.0], "elements": "O O O O O Si Si O O O O O O O Si O O Si O O O Si Si Si Si O O Si O O O Si O Si O O O O O O O Si O O O Si O Si O O Si Si O O Si O Si O O Si Si O O O Si O Si O O Si O Si Hf Hf Hf Hf Hf O O O O Hf O O Hf O Hf Hf Hf O O O O Hf O Hf O O O O O O O O O O O O O O O Hf Hf O Hf O Hf O O O Hf O Hf O O O O Hf O Hf O Hf Hf Hf O O O O O O O O O Hf Ho Ti O O Ho O O Ho O Ho Ho O Ti O O O O O O O Ho", "tags": "111011110011111000011110100010110000011011011000010000010010110001100001212121212122212122111222111222212211211212212212111122111111212212212211111111111111111111111", "positions_angstrom": [[0.969, 3.668, 12.809], [2.478, 7.549, 10.323], [2.363, 4.902, 9.961], [6.349, 4.383, 5.698], [6.932, 8.981, 9.207], [3.008, 6.114, 10.888], [1.108, 2.054, 12.833], [7.005, 7.575, 11.276], [3.03, 7.819, 6.051], [0.044, 4.913, 8.429], [10.28, 0.19, 10.01], [9.438, 5.874, 13.785], [8.23, 9.957, 11.484], [7.144, 4.976, 11.125], [5.985, 1.162, 15.405], [4.617, 9.996, 6.219], [5.6, 1.878, 5.705], [1.66, 4.864, 8.485], [2.139, 3.711, 7.453], [1.13, 6.268, 14.829], [0.148, 9.226, 12.344], [7.622, 3.447, 10.801], [2.479, 8.847, 9.366], [7.954, 4.515, 5.963], [6.245, 6.2, 10.632], [3.749, 8.804, 8.4], [10.024, 2.492, 7.384], [2.183, 3.877, 5.832], [6.404, 2.759, 9.993], [4.959, 3.397, 7.778], [7.36, 1.88, 14.764], [7.851, 3.188, 13.883], [3.728, 3.622, 5.402], [8.817, 10.15, 6.099], [9.662, 0.844, 5.367], [1.021, 2.878, 5.237], [1.15, 9.013, 8.398], [2.566, 10.207, 10.202], [6.434, 6.348, 9.055], [2.187, 6.271, 7.89], [1.3, 1.264, 17.2], [3.484, 0.859, 10.877], [5.723, 0.973, 8.177], [9.367, 8.354, 9.753], [10.219, 1.326, 12.337], [6.803, 7.678, 8.25], [1.872, 5.429, 5.424], [10.202, 9.527, 8.881], [5.679, 7.827, 7.081], [4.669, 6.083, 10.917], [5.149, 3.364, 6.15], [10.038, 2.383, 5.757], [9.385, 9.998, 7.6], [8.171, 4.303, 7.578], [5.798, 0.552, 6.595], [3.91, 1.99, 9.796], [9.48, 3.697, 8.326], [8.848, 3.365, 5.217], [2.034, 8.657, 14.552], [4.233, 8.568, 6.886], [7.944, 8.717, 10.458], [8.952, 3.326, 9.835], [7.244, 10.468, 6.216], [8.555, 5.945, 5.446], [9.135, 7.288, 6.166], [5.803, 7.238, 14.7], [5.256, 2.31, 8.957], [8.223, 7.359, 7.524], [0.26, 7.228, 6.343], [1.817, 6.752, 6.379], [8.934, 8.699, 5.364], [9.897, -0.09, 11.586], [0.65, 1.166, 23.114], [7.907, 6.227, 18.036], [3.245, 2.916, 22.029], [0.041, 7.963, 19.244], [8.493, 6.416, 22.006], [5.906, 3.098, 19.214], [2.129, 4.665, 21.734], [8.698, 2.937, 19.909], [7.374, 4.667, 21.721], [3.029, 7.007, 14.055], [4.616, 2.92, 23.502], [7.058, 9.91, 23.539], [5.91, 1.164, 23.125], [9.454, 4.93, 17.71], [3.246, 6.418, 22.026], [10.153, 4.484, 19.502], [8.491, 9.916, 22.005], [1.802, 2.914, 23.55], [5.906, 5.48, 17.781], [3.406, 2.739, 19.99], [8.514, 10.08, 19.886], [5.91, 4.666, 23.122], [9.86, 2.916, 23.481], [0.655, 4.664, 23.116], [0.886, 6.057, 19.42], [8.914, 8.127, 18.101], [3.981, 6.493, 19.686], [4.655, 1.172, 21.544], [4.656, 8.166, 21.542], [7.059, 6.416, 23.537], [1.801, 6.416, 23.543], [3.19, 4.122, 17.68], [7.375, 8.165, 21.718], [9.902, 1.169, 21.524], [0.698, 10.127, 19.266], [1.092, 7.765, 17.592], [9.903, 8.17, 21.526], [8.019, 6.571, 16.101], [8.884, 0.834, 17.603], [5.912, 8.164, 23.121], [5.2, 7.021, 16.562], [7.058, 2.917, 23.539], [0.654, 8.167, 23.114], [0.691, 2.648, 19.394], [3.244, 9.919, 22.025], [4.614, 9.919, 23.497], [3.252, 0.354, 15.678], [1.8, 9.917, 23.546], [5.069, 1.414, 19.497], [6.38, 7.929, 18.13], [2.966, 2.255, 16.238], [5.974, 10.108, 19.337], [9.861, 6.417, 23.48], [4.614, 6.418, 23.502], [6.46, 0.281, 16.688], [4.625, 8.455, 19.299], [10.303, 9.816, 15.536], [7.544, 9.742, 18.079], [1.294, 3.82, 15.708], [4.505, 4.544, 19.103], [8.492, 2.917, 22.006], [2.082, 1.193, 19.169], [2.127, 1.168, 21.731], [9.903, 4.664, 21.528], [3.724, 1.35, 17.986], [2.13, 8.17, 21.733], [4.653, 4.671, 21.543], [3.39, 10.049, 19.89], [9.858, 9.922, 23.479], [7.374, 1.166, 21.728], [5.491, 0.1, 14.282], [9.594, 1.218, 19.4], [1.694, 5.66, 16.997], [0.324, 4.575, 14.269], [9.386, 3.261, 14.495], [3.531, 6.213, 15.866], [10.02, 1.381, 15.761], [4.624, 0.224, 11.772], [3.919, 8.386, 17.439], [1.786, 9.54, 16.571], [4.102, 8.361, 13.063], [6.159, 8.964, 13.135], [10.267, 8.132, 14.135], [2.402, 1.513, 11.973], [7.714, 6.338, 14.366], [8.073, 8.096, 13.762], [1.456, 1.539, 14.333], [2.572, 5.966, 12.42], [8.732, 6.227, 19.895], [4.892, 2.354, 15.631], [7.86, 2.812, 12.272], [7.04, 4.554, 14.118], [3.277, -0.155, 13.632]]}, "notes_on_the_results": {"known_limit": "Where our DFT code holds a lanthanide's 4f shell in the core, it uses pslibrary's PAW files with an added f projector. That projector was set by agreement with VASP, so a repeat in VASP isn't wholly independent. "}, "run_times": ["melt and quench of 2 cells with the learned potential PET-MAD, 64 runs (165 atoms): 2,099 to 6,058 s each on 4 vCPUs (AMD EPYC, Intel Xeon).", "r²SCAN relaxation in our DFT code, 128 runs (165 atoms): 140 to 911 s each on 16 vCPUs (AMD EPYC, Intel Xeon).", "HSE06 single point in our DFT code, 4 runs (165 atoms): 481 to 736 s each on 16 vCPUs (AMD EPYC)."]}